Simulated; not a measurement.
{"material": "amorphous Ta₇₁Zr₂₉ oxide", "nominal_atomic_percent": {"O": 70.19, "Ta": 21.16, "Zr": 8.64}, "how_its_cells_were_made": "The learned potential PET-MAD-S 1.6 cooled 6 melts of about 104 atoms (starting temperature 4200 to 4500 K) at 92 to 99 K/ps, with its pressure corrected to DFT's, to 45% of their starting temperature, and then to 300 K in a few ps. VASP, in r²SCAN+rVV10 without spin, then relaxed each glass's atoms and volume at 0 K. Springs kept the hot anions from pairing. So fast a quench leaves more disorder than a real glass has, and the composition may really crystallise or unmix.", "cell": "Number 3 of 6. One cell's values scatter about the glass's.", "atoms_in_the_cell": {"O": 73, "Ta": 22, "Zr": 9}, "structure": {"method": "A learned potential's quench, last relaxed in r²SCAN+rVV10 by our DFT code.", "cubic_cell_side_angstrom": 11.093, "positions_angstrom": {"O": [[2.66, 0.54, 5.78], [8.71, 8.37, 8.02], [9.48, 0.53, 8.25], [5.79, 3.88, 4.7], [10.25, 4.52, 4.98], [6.31, 2.51, 9.63], [10.22, 3.02, 2.09], [7.89, 7.61, 5.4], [0.48, 5.25, 0.1], [4.65, 9.07, 2.13], [2.33, 1.81, 8.6], [4.61, 0.93, 8.09], [6.59, 6.12, 7.97], [10.29, 6.1, 9.14], [4.82, 1.59, 4.61], [6.95, 4.54, 1.61], [0.44, 9.89, 3.7], [2.79, 4.41, 9.86], [0.52, 8.79, 6.3], [1.07, 1.5, 3.55], [5.75, 7.36, 0.44], [4.5, 4.02, 2.02], [9.7, 0.32, 2.21], [6.73, 10.3, 6.78], [7.59, 2.5, 3.15], [9.59, 5.83, 2.18], [7.83, 1.81, 0.57], [2.55, 3.34, 4.77], [9.08, 2.98, 8.26], [7.97, 5.0, 3.96], [4.3, 10.97, 10.73], [5.39, 8.67, 9.05], [6.59, 10.28, 1.12], [9.15, 4.3, 0.22], [10.83, 9.51, 9.38], [7.96, 6.43, 9.95], [1.7, 7.34, 9.2], [10.03, 6.5, 6.6], [5.58, 8.87, 4.99], [2.92, 8.52, 0.04], [3.01, 5.94, 1.02], [0.37, 3.61, 9.41], [2.33, 9.82, 9.04], [1.73, 7.97, 2.58], [6.72, 7.03, 2.94], [9.15, 10.05, 5.71], [0.02, 2.88, 6.66], [8.14, 5.04, 6.55], [1.57, 3.06, 1.07], [10.27, 1.75, 10.45], [3.99, 9.77, 7.33], [6.89, 2.87, 6.61], [8.74, 1.94, 5.33], [0.06, 7.82, 0.35], [1.02, 10.57, 0.76], [1.51, 5.06, 7.47], [4.09, 2.57, 11.05], [1.58, 6.36, 4.91], [4.15, 6.57, 9.32], [5.49, 4.7, 10.51], [0.76, 0.13, 7.48], [3.17, 0.46, 2.58], [8.45, 8.02, 0.82], [5.45, 6.1, 5.4], [7.85, 9.44, 3.15], [7.1, 11.0, 9.45], [10.33, 7.48, 4.03], [4.66, 4.13, 7.58], [2.82, 8.85, 4.72], [6.97, 0.26, 4.27], [5.64, 1.34, 1.86], [4.12, 6.71, 3.36], [3.54, 7.32, 6.89]], "Ta": [[4.22, 7.7, 5.11], [1.14, 5.47, 9.25], [0.97, 8.2, 4.61], [0.42, 0.13, 2.48], [6.91, 8.39, 1.68], [3.46, 8.17, 8.55], [5.91, 6.38, 9.93], [2.67, 0.13, 7.67], [1.05, 9.11, 10.6], [7.51, 9.52, 5.06], [9.23, 3.33, 6.37], [10.86, 3.37, 0.26], [6.08, 4.73, 6.57], [3.26, 7.68, 1.72], [5.76, 10.42, 8.32], [4.6, 10.9, 1.38], [2.95, 1.54, 4.26], [8.73, 4.18, 2.31], [3.07, 4.1, 0.68], [8.69, 6.57, 8.04], [9.17, 6.33, 4.87], [6.69, 2.1, 4.81]], "Zr": [[6.06, 2.95, 0.62], [5.73, 5.32, 3.24], [0.02, 1.84, 8.44], [8.19, 1.57, 9.62], [10.2, 9.85, 7.47], [1.17, 4.54, 5.59], [9.67, 6.47, 0.2], [4.25, 2.78, 9.04], [7.71, 0.48, 2.27]]}}, "density": {"method": "The volume that VASP's r²SCAN+rVV10 gave after the learned potential's quench.", "known_error": "It was 4% from the measured density (root mean square) in 45 oxide glasses and dense films.", "g_per_cm3": 7.26}, "thermal_conductivity": {"method": "Calculated by the harmonic theory of Allen and Feldman, in r²SCAN+rVV10 without spin, by our plane-wave PAW DFT code. That relaxed the cell's atoms again at its volume, to 0.003 eV/Å, and found its force constants by perturbation theory, at 500 eV and Γ. They were interpolated to 4×4×4 wavevectors, with the long-ranged forces of the Born charges. A mode's diffusivity sums its couplings to the others by the heat flux, and we gave that sum's delta function a Gaussian's standard deviation of 1.1 meV, which is four spacings of the lower half of the modes. The modes have Bose–Einstein statistics, and the structure is frozen at every temperature. Anharmonicity, the long free paths of sound waves, any electrons' heat and a film's interfaces are left out.", "known_error": "It usually reads low, and it failed its check on films. For about 55 bulk oxide glasses at room temperature, it gave a median 0.8 of the measured value, and 0.65 to 1.1 for eight in ten. About a quarter of those were measured as diffusivities, which we multiplied by our own heat capacities. For 19 oxide and nitride films the median was 0.8 too, but that range was 0.5 to 1.6, and it predicted the changes between one laboratory's films no better than assuming none. In–Zn and In–Ga–Zn oxides read 0.45 to 0.75, and no oxide of Hf or Zr could be checked. Other temperatures are nearly unchecked, and the cold values can be much lower still, as Si₃N₄'s was at 100 K.", "cautions": ["Some of these results are doubtful; see the notes after them."], "at_300_k_w_per_m_k": 0.743, "along_x_y_and_z_at_300_k_w_per_m_k": [0.757, 0.736, 0.737], "by_temperature_w_per_m_k": {"100 K": 0.377, "150 K": 0.514, "200 K": 0.615, "250 K": 0.689, "300 K": 0.743, "400 K": 0.814, "500 K": 0.855, "600 K": 0.88}, "notes_on_the_results": {"cautions": ["In this cell, some interpolated modes away from Γ are imaginary, and are left out."]}}, "dielectric_response": {"method": "Perturbation theory in r²SCAN+rVV10 by our DFT code, on a shifted 2×2×2 mesh, with the ions' part from the harmonic modes at Γ. One soft mode can dominate that part in a cell.", "known_error": "These weren't themselves checked against measurements. In 356 oxide cells both constants were a median 2% above those of a method in VASP, whose static constant erred by about 25% against measured oxides. That one was 1.6 to 1.8 times too high for five of nine films with much La or Zr, and only 0.4 to 0.6 of the four highest measured constants, those of Nb₂O₅, SrTa₂O₆, LaLuO₃ and a bismuth borate.", "electronic_dielectric_constant": 4.45, "static_dielectric_constant": 18.3, "mean_born_charges_e": {"O": -2.47, "Ta": 5.99, "Zr": 5.42}}, "run_times": ["r²SCAN+rVV10 relaxation, perturbation theory with a field and Allen–Feldman sums in our DFT code (104 atoms): 646 s on 16 vCPUs (AMD EPYC)."]}